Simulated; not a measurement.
{"formula": "BaGe4O9", "space_group": "P321", "property": "Raman spectrum", "method": {"name": "harmonic modes at Γ, from force constants, Born charges and Raman tensors by perturbation theory in r²SCAN, with Placzek's formula for a powder's areas at 532 nm and 300 K, off resonance", "program": "The DFT code, with our own scripts for the modes, their symmetries and their areas", "known_error": "In our tests on 40 insulators, half of 110 measured Raman lines were met within 1.4%, and nine in ten within 7%; the line of largest area was the one that is measured strongest in 8 of 10 crystals (whose spectra we took from memory), and no efficiency was set against a measured one."}, "notes": ["Strongest means of largest area. Widths aren't calculated, and a narrow line may stand taller.", "Only a few kinds of bond are examined in naming a mode's motion, so it may also stretch others.", "Polar modes are given at their transverse frequencies, with only the Raman area that is scattered within about 15 cm⁻¹ of those. Their longitudinal and oblique waves scatter at other frequencies, and are left out of the lines, the total and the shares.", "The remaining notes are on the crystal's structure and ground state.", "The gap in r²SCAN is typically 20 to 30% too narrow, by our tests."], "values": {"lines_allowed_by_symmetry": 60, "strongest_line_cm-1": 539, "strongest_line_percent_of_area": 21, "strongest_line_efficiency_1e-9_per_cm_per_sr": 72, "total_efficiency_1e-9_per_cm_per_sr": 340, "lines": [{"frequency_cm-1": 52, "symmetry": "E", "area_percent_of_strongest": "<1", "kinetic_energy_and_motion": "Ba 98%"}, {"frequency_cm-1": 77, "symmetry": "E", "area_percent_of_strongest": 8, "kinetic_energy_and_motion": "Ge 45%, Ba 37%, O 18%"}, {"frequency_cm-1": 84, "symmetry": "A1", "area_percent_of_strongest": 9, "kinetic_energy_and_motion": "O 49%, Ge 48%"}, {"frequency_cm-1": 89, "symmetry": "A1", "area_percent_of_strongest": 3, "kinetic_energy_and_motion": "Ba 48%, Ge 36%, O 16%"}, {"frequency_cm-1": 89, "symmetry": "E", "area_percent_of_strongest": 4, "kinetic_energy_and_motion": "Ge 49%, Ba 32%, O 19%"}, {"frequency_cm-1": 107, "symmetry": "E", "area_percent_of_strongest": 14, "kinetic_energy_and_motion": "Ba 60%, Ge 25%"}, {"frequency_cm-1": 118, "symmetry": "E", "area_percent_of_strongest": "<1", "kinetic_energy_and_motion": "Ge 35%, Ba 33%, O 32%"}, {"frequency_cm-1": 128, "symmetry": "A1", "area_percent_of_strongest": 3, "kinetic_energy_and_motion": "Ba 46%, O 29%, Ge 25%"}, {"frequency_cm-1": 143, "symmetry": "E", "area_percent_of_strongest": 14, "kinetic_energy_and_motion": "Ge 54%, O 45%"}, {"frequency_cm-1": 153, "symmetry": "E", "area_percent_of_strongest": 1, "kinetic_energy_and_motion": "Ge 51%, O 48%"}, {"frequency_cm-1": 160, "symmetry": "E", "area_percent_of_strongest": 4, "kinetic_energy_and_motion": "O 47%, Ge 47%"}, {"frequency_cm-1": 167, "symmetry": "A1", "area_percent_of_strongest": "<1", "kinetic_energy_and_motion": "O 59%, Ge 40%"}, {"frequency_cm-1": 172, "symmetry": "E", "area_percent_of_strongest": 6, "kinetic_energy_and_motion": "Ge 51%, O 48%"}, {"frequency_cm-1": 181, "symmetry": "E", "area_percent_of_strongest": 2, "kinetic_energy_and_motion": "O 72%, Ge 27%"}, {"frequency_cm-1": 191, "symmetry": "E", "area_percent_of_strongest": 3, "kinetic_energy_and_motion": "Ge 52%, O 48%"}, {"frequency_cm-1": 198, "symmetry": "E", "area_percent_of_strongest": 3, "kinetic_energy_and_motion": "O 50%, Ge 49%"}, {"frequency_cm-1": 203, "symmetry": "A1", "area_percent_of_strongest": "<1", "kinetic_energy_and_motion": "Ge 56%, O 42%"}, {"frequency_cm-1": 217, "symmetry": "E", "area_percent_of_strongest": 2, "kinetic_energy_and_motion": "O 70%, Ge 29%"}, {"frequency_cm-1": 220, "symmetry": "E", "area_percent_of_strongest": 3, "kinetic_energy_and_motion": "Ge 51%, O 48%"}, {"frequency_cm-1": 245, "symmetry": "E", "area_percent_of_strongest": 5, "kinetic_energy_and_motion": "O 61%, Ge 39%"}, {"frequency_cm-1": 258, "symmetry": "E", "area_percent_of_strongest": 2, "kinetic_energy_and_motion": "Ge 50%, O 49%"}, {"frequency_cm-1": 259, "symmetry": "A1", "area_percent_of_strongest": 15, "kinetic_energy_and_motion": "O 70%, Ge 30%"}, {"frequency_cm-1": 288, "symmetry": "A1", "area_percent_of_strongest": 19, "kinetic_energy_and_motion": "O 60%, Ge 40%"}, {"frequency_cm-1": 297, "symmetry": "E", "area_percent_of_strongest": 2, "kinetic_energy_and_motion": "O 53%, Ge 47%"}, {"frequency_cm-1": 306, "symmetry": "E", "area_percent_of_strongest": 1, "kinetic_energy_and_motion": "O 66%, Ge 34%"}, {"frequency_cm-1": 318, "symmetry": "E", "area_percent_of_strongest": 2, "kinetic_energy_and_motion": "O 53%, Ge 47%"}, {"frequency_cm-1": 344, "symmetry": "E", "area_percent_of_strongest": 2, "kinetic_energy_and_motion": "O 68%, Ge 32%"}, {"frequency_cm-1": 344, "symmetry": "A1", "area_percent_of_strongest": "<1", "kinetic_energy_and_motion": "Ge 74%, O 26%"}, {"frequency_cm-1": 349, "symmetry": "E", "area_percent_of_strongest": "<1", "kinetic_energy_and_motion": "Ge 50%, O 50%"}, {"frequency_cm-1": 352, "symmetry": "E", "area_percent_of_strongest": "<1", "kinetic_energy_and_motion": "O 68%, Ge 32%"}, {"frequency_cm-1": 378, "symmetry": "E", "area_percent_of_strongest": 2, "kinetic_energy_and_motion": "O 79%, Ge 20%"}, {"frequency_cm-1": 389, "symmetry": "A1", "area_percent_of_strongest": 1, "kinetic_energy_and_motion": "O 82%, Ge 18%"}, {"frequency_cm-1": 418, "symmetry": "A1", "area_percent_of_strongest": 8, "kinetic_energy_and_motion": "O 65%, Ge 35%"}, {"frequency_cm-1": 445, "symmetry": "E", "area_percent_of_strongest": 6, "kinetic_energy_and_motion": "O 98%; stretches Ge–O"}, {"frequency_cm-1": 476, "symmetry": "E", "area_percent_of_strongest": 4, "kinetic_energy_and_motion": "O 96%"}, {"frequency_cm-1": 480, "symmetry": "E", "area_percent_of_strongest": "<1", "kinetic_energy_and_motion": "O 93%"}, {"frequency_cm-1": 497, "symmetry": "E", "area_percent_of_strongest": "<1", "kinetic_energy_and_motion": "O 80%, Ge 20%; stretches Ge–O"}, {"frequency_cm-1": 512, "symmetry": "E", "area_percent_of_strongest": 2, "kinetic_energy_and_motion": "O 84%, Ge 16%; stretches Ge–O"}, {"frequency_cm-1": 517, "symmetry": "A1", "area_percent_of_strongest": 29, "kinetic_energy_and_motion": "O 81%, Ge 19%"}, {"frequency_cm-1": 526, "symmetry": "E", "area_percent_of_strongest": "<1", "kinetic_energy_and_motion": "O 79%, Ge 21%; stretches Ge–O"}, {"frequency_cm-1": 539, "symmetry": "A1", "area_percent_of_strongest": 100, "kinetic_energy_and_motion": "O 84%, Ge 16%"}, {"frequency_cm-1": 545, "symmetry": "E", "area_percent_of_strongest": 7, "kinetic_energy_and_motion": "O 83%, Ge 17%; stretches Ge–O"}, {"frequency_cm-1": 545, "symmetry": "A1", "area_percent_of_strongest": 16, "kinetic_energy_and_motion": "O 97%"}, {"frequency_cm-1": 553, "symmetry": "A1", "area_percent_of_strongest": 55, "kinetic_energy_and_motion": "O 97%"}, {"frequency_cm-1": 559, "symmetry": "E", "area_percent_of_strongest": 3, "kinetic_energy_and_motion": "O 68%, Ge 32%; stretches Ge–O"}, {"frequency_cm-1": 571, "symmetry": "A1", "area_percent_of_strongest": 50, "kinetic_energy_and_motion": "O 77%, Ge 23%; stretches Ge–O"}, {"frequency_cm-1": 616, "symmetry": "E", "area_percent_of_strongest": 1, "kinetic_energy_and_motion": "O 78%, Ge 22%; stretches Ge–O"}, {"frequency_cm-1": 705, "symmetry": "E", "area_percent_of_strongest": 1, "kinetic_energy_and_motion": "O 87%; stretches Ge–O"}, {"frequency_cm-1": 730, "symmetry": "E", "area_percent_of_strongest": "<1", "kinetic_energy_and_motion": "O 89%; stretches Ge–O"}, {"frequency_cm-1": 767, "symmetry": "A1", "area_percent_of_strongest": 3, "kinetic_energy_and_motion": "O 85%, Ge 15%; stretches Ge–O"}, {"frequency_cm-1": 769, "symmetry": "E", "area_percent_of_strongest": "<1", "kinetic_energy_and_motion": "O 90%; stretches Ge–O"}, {"frequency_cm-1": 783, "symmetry": "E", "area_percent_of_strongest": 2, "kinetic_energy_and_motion": "O 86%; stretches Ge–O"}, {"frequency_cm-1": 804, "symmetry": "E", "area_percent_of_strongest": 6, "kinetic_energy_and_motion": "O 92%; stretches Ge–O"}, {"frequency_cm-1": 807, "symmetry": "A1", "area_percent_of_strongest": 15, "kinetic_energy_and_motion": "O 94%; stretches Ge–O"}, {"frequency_cm-1": 808, "symmetry": "E", "area_percent_of_strongest": 5, "kinetic_energy_and_motion": "O 88%; stretches Ge–O"}, {"frequency_cm-1": 830, "symmetry": "E", "area_percent_of_strongest": 2, "kinetic_energy_and_motion": "O 89%; stretches Ge–O"}, {"frequency_cm-1": 844, "symmetry": "E", "area_percent_of_strongest": 2, "kinetic_energy_and_motion": "O 94%; stretches Ge–O"}, {"frequency_cm-1": 854, "symmetry": "A1", "area_percent_of_strongest": "<1", "kinetic_energy_and_motion": "O 90%; stretches Ge–O"}, {"frequency_cm-1": 865, "symmetry": "A1", "area_percent_of_strongest": 24, "kinetic_energy_and_motion": "O 95%; stretches Ge–O"}, {"frequency_cm-1": 891, "symmetry": "E", "area_percent_of_strongest": "<1", "kinetic_energy_and_motion": "O 94%; stretches Ge–O"}], "optical_modes_by_where_symmetry_allows_them": {"Raman": "19A1", "infrared": "22A2", "Raman and infrared": "41E"}, "mean_electronic_permittivity": 3.24}, "structure": {"cell": {"a": 11.649, "c": 4.755}, "sites": [["Ba", "3e", 0.332, 0, 0], ["Ge", "1a", 0, 0, 0], ["Ge", "2d", "1/3", "2/3", 0.1011], ["Ge", "3f", 0.821, 0, 0.5], ["Ge", "6g", 0.1498, 0.6625, 0.5916], ["O", "3f", 0.5179, 0, 0.5], ["O", "6g", 0.0636, 0.1518, 0.2352], ["O", "6g", 0.1115, 0.7868, 0.6916], ["O", "6g", 0.182, 0.5885, 0.8752], ["O", "6g", 0.2502, 0.5137, 0.3256]], "relaxed_in": "r²SCAN", "starting_structure": "a calculated one from the Materials Project"}, "ground_state": {"method": "r²SCAN", "program": "dft", "energy_above_hull_meV_per_atom": 0, "magnetic_order": "none"}, "notes_on_the_results": {"notes": ["In the vibration at 539 cm⁻¹, with the largest move of an atom taken as 0.1 Å, the first-order changes of length include −0.01 to +0.07 Å for Ge–O (1.74 to 1.90 Å long, and changing most at 1.79) and −0.09 to 0.00 Å for Ba–O (2.73 to 3.22 Å long, and changing most at 2.92).", "For the three strongest lines, the sites with at least 15% of the kinetic energy are: O3 (75%) in the A1 line at 539 cm⁻¹; O2 (83%) in the A1 line at 553 cm⁻¹; O4 (46%), O1 (19%) and Ge4 (19%) in the A1 line at 571 cm⁻¹. An element's sites are numbered in the structure's order.", "A separate calculation of its harmonic spectrum, by frozen waves, found no imaginary mode at its own wavevectors."]}, "run_times": {"this_property": ["r²SCAN DFPT Γ-point phonons, permittivity and Born charges with their ground state (42 atoms, 20 k-points, further k-points of its own for the field's response): 2.7 min on 16 vCPUs (AMD EPYC).", "r²SCAN DFPT Raman tensors and χ⁽²⁾ with their ground state (42 atoms, 16 k-points, 20-point k-mesh for the density and further k-points of its own for the field's response): 4.2 min on 16 vCPUs (AMD EPYC).", "Together these used 1.8 vCPU-hours."]}}